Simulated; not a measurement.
{"material": "amorphous Ta₂O₅ on InAlAs₂", "family": "amorphous insulators on silicon, germanium and other cubic channels", "design": {"channel": "InAlAs2", "host": "Ta", "guest": null, "share": 0.3, "nitrogen": 0}, "what": "one periodic stack of amorphous Ta₂O₅ and InAlAs₂(001), with two interfaces", "formula": "Al24In24Ta38As40O107", "method": "A stack is periodic, with two abrupt interfaces on InAlAs₂(001), and has no native oxide, interlayer, hydrogen or fixed charge. Both of the channel's faces end in Al and In. The insulator has just enough extra anions to take the electrons of the faces' cut bonds. The channel is an unstrained, ordered cell of eight atoms, and not a random alloy. The insulator was melted and quenched between the faces by the learned potential PET-MAD, with every mass set to 25 u, under restraints that keep the channel whole, its back bonds free of anions, the anions apart and the film unpolarised. Then r²SCAN relaxed it for up to about eight steps at one k-point, with the channel's inner planes held, and lined up the two sides by the potentials at their atoms. The insulator's edges are medians over 6 cells of the glass alone, which PET-MAD quenched and r²SCAN relaxed. They are from PBE0 with 1/ε∞ of exact exchange, in one snapshot of PET-MAD's zero-point and 300 K vibrations. The channel's edges are HSE06's at r²SCAN's lattice, with the valence edge raised as spin–orbit coupling raises r²SCAN's. The code is our DFT code, but for the channel's lattice and spin–orbit shift and the glass's ε∞, which are VASP's.", "check_against_measurements": {"summary": "This method failed its check, against internal photoemission from one group on 12 channels and photoemission from seven groups on silicon. Between channels, a change in the insulator's conduction edge over the channel's valence edge was 0.68 eV off (root mean square), where 0.5 was allowed and predicting no change gives 0.70. A change of insulator was 0.69 eV off for electrons, against 0.64, and 0.87 for holes, against 0.92. Without silica, both were about twice as far off as predicting no change. Against internal photoemission, the conduction edges of insulators other than silica lay 0.5 eV too low on silicon, on average, and 0.5 eV too high on germanium. Barriers for holes were 0.7 eV too high on average, and Al₂O₃'s and HfO₂'s on silicon 0.9 to 2.3 eV too high. Nine of the alloy channels weren't compared, SiGe among them. The channel's gap, which the barrier for electrons subtracts, is unchecked, as are the density, the permittivity and the bonds.", "properties": {}}, "caveats": ["The potential feels no long-range field, and it sets where the ions near the interface end up, and so the interface's dipole. Melting eight pairs again in r²SCAN moved their mean barriers by up to 0.7 eV, and the standard errors leave that out.", "A stack has a gap if r²SCAN gives it over 0.3 eV at its one k-point. The others are averaged in, and the mean is unsound if they are the majority.", "By our own rule, a cell is partly crystallised if its cations' strongest Bragg peak is over half a perfect crystal's. Glassy ones have 0.15 to 0.4 of it, and some lie between.", "The hybrid's gaps of these glasses can miss those of real films by about 2 eV either way. Silica's is 9.9 eV against a measured 8.9 (Afanas'ev and Stesmans, 2000)."], "this_stack": {"electron_barrier_ev": 0.927, "hole_barrier_ev": 3.391, "r2scan_gap_at_one_k_point_ev": 1.443}, "mean_of_all_stacks": {"electron_barrier_ev": 0.984, "hole_barrier_ev": 3.334, "percent_with_a_gap": 100.0}, "partly_crystallised": false, "strongest_bragg_peak_of_the_cations": 0.2, "mean_atom_of_the_channel_faces": {"bonds_to_insulator_anions": 2.312, "bonds_to_insulator_cations": 0.125, "bonds_along_the_face": 0.0, "share_with_under_four_bonds": 0.062}, "largest_force_left_ev_angstrom": 0.227, "quench_ps": 13.8, "structure_from_learned_potential": {"lattice_angstrom": [[11.771, 0.0, 0.0], [0.0, 11.771, 0.0], [0.0, 0.0, 33.697]], "sites_fractional": [["Al", 0.0045, 0.991, 0.441], ["In", 0.273, 0.2609, 0.4395], ["Al", 0.9511, 0.4634, 0.4459], ["In", 0.3125, 0.7769, 0.4456], ["Al", 0.4773, 0.0049, 0.4299], ["In", 0.718, 0.2042, 0.4241], ["Al", 0.4752, 0.4695, 0.4366], ["In", 0.7685, 0.7777, 0.428], ["As", 0.1042, 0.3704, 0.4015], ["As", 0.3764, 0.1345, 0.387], ["As", 0.1237, 0.8646, 0.3981], ["As", 0.3856, 0.6226, 0.3947], ["As", 0.6075, 0.3679, 0.3914], ["As", 0.8871, 0.1072, 0.3881], ["As", 0.6039, 0.8745, 0.3902], ["As", 0.8899, 0.6177, 0.3964], ["Al", 0.998, 0.2491, 0.351], ["In", 0.241, 0.9934, 0.3504], ["Al", 0.0068, 0.7502, 0.3518], ["In", 0.2405, 0.497, 0.3537], ["Al", 0.4973, 0.25, 0.3464], ["In", 0.7434, 0.9934, 0.3464], ["Al", 0.495, 0.7431, 0.3487], ["In", 0.7491, 0.4992, 0.3504], ["As", 0.1142, 0.125, 0.3057], ["As", 0.3858, 0.375, 0.3057], ["As", 0.1142, 0.625, 0.3057], ["As", 0.3858, 0.875, 0.3057], ["As", 0.6142, 0.125, 0.3057], ["As", 0.8858, 0.375, 0.3057], ["As", 0.6142, 0.625, 0.3057], ["As", 0.8858, 0.875, 0.3057], ["Al", 0.0, 0.0, 0.262], ["In", 0.25, 0.25, 0.262], ["Al", 0.0, 0.5, 0.262], ["In", 0.25, 0.75, 0.262], ["Al", 0.5, 0.0, 0.262], ["In", 0.75, 0.25, 0.262], ["Al", 0.5, 0.5, 0.262], ["In", 0.75, 0.75, 0.262], ["As", 0.1142, 0.375, 0.2183], ["As", 0.3858, 0.125, 0.2183], ["As", 0.1142, 0.875, 0.2183], ["As", 0.3858, 0.625, 0.2183], ["As", 0.6142, 0.375, 0.2183], ["As", 0.8858, 0.125, 0.2183], ["As", 0.6142, 0.875, 0.2183], ["As", 0.8858, 0.625, 0.2183], ["Al", 0.0, 0.25, 0.1747], ["In", 0.25, 0.0, 0.1747], ["Al", 0.0, 0.75, 0.1747], ["In", 0.25, 0.5, 0.1747], ["Al", 0.5, 0.25, 0.1747], ["In", 0.75, 0.0, 0.1747], ["Al", 0.5, 0.75, 0.1747], ["In", 0.75, 0.5, 0.1747], ["As", 0.1142, 0.125, 0.131], ["As", 0.3858, 0.375, 0.131], ["As", 0.1142, 0.625, 0.131], ["As", 0.3858, 0.875, 0.131], ["As", 0.6142, 0.125, 0.131], ["As", 0.8858, 0.375, 0.131], ["As", 0.6142, 0.625, 0.131], ["As", 0.8858, 0.875, 0.131], ["Al", 0.0014, 0.9986, 0.0887], ["In", 0.2498, 0.2555, 0.0857], ["Al", 0.0007, 0.5011, 0.0883], ["In", 0.2544, 0.7461, 0.0876], ["Al", 0.4975, 0.0016, 0.0885], ["In", 0.747, 0.2511, 0.086], ["Al", 0.5017, 0.4939, 0.0872], ["In", 0.7558, 0.7415, 0.0869], ["As", 0.1052, 0.3779, 0.0439], ["As", 0.4084, 0.1428, 0.0467], ["As", 0.1073, 0.8663, 0.0468], ["As", 0.3863, 0.613, 0.0449], ["As", 0.6122, 0.3772, 0.0376], ["As", 0.8991, 0.1335, 0.0428], ["As", 0.5973, 0.8564, 0.0466], ["As", 0.9045, 0.6318, 0.0437], ["Al", 0.0177, 0.243, 0.9871], ["In", 0.25, 0.0175, 0.0222], ["Al", 0.0114, 0.7858, 0.9841], ["In", 0.2101, 0.5385, 0.0017], ["Al", 0.4992, 0.3033, 0.9795], ["In", 0.7459, 0.9934, 0.0283], ["Al", 0.5017, 0.6898, 0.9893], ["In", 0.7946, 0.4728, 0.0074], ["Ta", 0.3837, 0.6236, 0.9046], ["O", 0.4496, 0.7658, 0.8968], ["O", 0.4734, 0.5285, 0.8721], ["O", 0.6149, 0.0064, 0.6123], ["O", 0.6481, 0.1533, 0.556], ["Ta", 0.1292, 0.8277, 0.5254], ["O", 0.2408, 0.6089, 0.873], ["O", 0.94, 0.9686, 0.8646], ["Ta", 0.2991, 0.4991, 0.631], ["O", 0.0618, 0.7532, 0.8121], ["Ta", 0.7143, 0.7613, 0.8444], ["O", 0.5742, 0.2454, 0.7404], ["Ta", 0.5059, 0.3678, 0.8841], ["O", 0.4267, 0.0437, 0.7352], ["O", 0.9521, 0.0814, 0.7226], ["O", 0.052, 0.3201, 0.884], ["O", 0.0107, 0.1617, 0.8082], ["O", 0.2293, 0.1732, 0.9151], ["O", 0.1822, 0.5096, 0.592], ["O", 0.2173, 0.1118, 0.5766], ["Ta", 0.884, 0.9243, 0.5132], ["O", 0.797, 0.8599, 0.6553], ["Ta", 0.0728, 0.2972, 0.8305], ["Ta", 0.5391, 0.0828, 0.9192], ["O", 0.578, 0.3293, 0.5936], ["O", 0.2072, 0.4217, 0.6719], ["O", 0.0932, 0.3469, 0.9538], ["O", 0.2519, 0.9274, 0.5339], ["O", 0.7205, 0.9366, 0.5224], ["O", 0.0968, 0.6674, 0.9707], ["O", 0.3498, 0.3187, 0.9718], ["O", 0.5407, 0.165, 0.9655], ["O", 0.1338, 0.2329, 0.7446], ["O", 0.8516, 0.8512, 0.7318], ["O", 0.4201, 0.1594, 0.5738], ["Ta", 0.646, 0.9097, 0.6547], ["O", 0.2141, 0.9495, 0.8248], ["O", 0.0515, 0.9321, 0.49], ["Ta", 0.3359, 0.9784, 0.7736], ["O", 0.4521, 0.7369, 0.4869], ["O", 0.3674, 0.9391, 0.453], ["O", 0.3871, 0.8293, 0.778], ["O", 0.264, 0.7489, 0.9295], ["O", 0.1462, 0.9935, 0.8882], ["O", 0.7443, 0.466, 0.5553], ["O", 0.415, 0.8108, 0.9859], ["Ta", 0.3754, 0.873, 0.9376], ["O", 0.5316, 0.9377, 0.9421], ["O", 0.2803, 0.1624, 0.4939], ["O", 0.5675, 0.7721, 0.6564], ["O", 0.6092, 0.2049, 0.6582], ["Ta", 0.7645, 0.683, 0.935], ["O", 0.9403, 0.5283, 0.4939], ["O", 0.5863, 0.0829, 0.4553], ["O", 0.4812, 0.0177, 0.5222], ["O", 0.8972, 0.3475, 0.9761], ["O", 0.237, 0.511, 0.9389], ["Ta", 0.7851, 0.3158, 0.8357], ["O", 0.2749, 0.4213, 0.7437], ["O", 0.1877, 0.7294, 0.4906], ["O", 0.1346, 0.1361, 0.9928], ["O", 0.8262, 0.7241, 0.8067], ["Ta", 0.2738, 0.0765, 0.8616], ["O", 0.3833, 0.0661, 0.8178], ["O", 0.7587, 0.165, 0.4867], ["O", 0.4452, 0.5931, 0.9544], ["O", 0.2142, 0.6389, 0.6474], ["O", 0.7467, 0.6501, 0.6923], ["Ta", 0.5806, 0.661, 0.4987], ["Ta", 0.5609, 0.1697, 0.6051], ["Ta", 0.9122, 0.2091, 0.4962], ["O", 0.4249, 0.1143, 0.6452], ["O", 0.2643, 0.975, 0.9598], ["Ta", 0.7874, 0.0074, 0.8637], ["O", 0.6375, 0.5446, 0.634], ["O", 0.1953, 0.0003, 0.748], ["O", 0.5918, 0.4764, 0.7154], ["Ta", 0.8695, 0.74, 0.6879], ["O", 0.7563, 0.8446, 0.8921], ["O", 0.5649, 0.55, 0.788], ["Ta", 0.0715, 0.8864, 0.8435], ["O", 0.8171, 0.5348, 0.9459], ["O", 0.4452, 0.3682, 0.7981], ["O", 0.9759, 0.6899, 0.6481], ["O", 0.9286, 0.3702, 0.819], ["O", 0.4925, 0.2029, 0.8827], ["O", 0.693, 0.0686, 0.9045], ["O", 0.5685, 0.7547, 0.8234], ["O", 0.8774, 0.7629, 0.9609], ["O", 0.0143, 0.1329, 0.4645], ["O", 0.7146, 0.7342, 0.4845], ["Ta", 0.2465, 0.3318, 0.9308], ["Ta", 0.0543, 0.0857, 0.7591], ["O", 0.3791, 0.2506, 0.7046], ["O", 0.4304, 0.5106, 0.5942], ["Ta", 0.514, 0.1504, 0.7014], ["Ta", 0.5872, 0.4896, 0.5867], ["Ta", 0.3099, 0.4534, 0.7938], ["O", 0.1378, 0.7531, 0.5773], ["O", 0.169, 0.4219, 0.8167], ["Ta", 0.2937, 0.1805, 0.6196], ["O", 0.7198, 0.9272, 0.8241], ["O", 0.4232, 0.5652, 0.6679], ["Ta", 0.481, 0.6892, 0.7817], ["Ta", 0.63, 0.0624, 0.5112], ["O", 0.9129, 0.0689, 0.5325], ["O", 0.2127, 0.2051, 0.8375], ["O", 0.6437, 0.6936, 0.9692], ["O", 0.3913, 0.0122, 0.8962], ["O", 0.7271, 0.3661, 0.7843], ["O", 0.5303, 0.7005, 0.7302], ["O", 0.9469, 0.3152, 0.5392], ["O", 0.3429, 0.6081, 0.7927], ["O", 0.9675, 0.5501, 0.5822], ["O", 0.7225, 0.6378, 0.8801], ["Ta", 0.2286, 0.2952, 0.7048], ["O", 0.7874, 0.1572, 0.8389], ["O", 0.6068, 0.0045, 0.6959], ["O", 0.3762, 0.3859, 0.4574], ["O", 0.0629, 0.7759, 0.887], ["O", 0.9832, 0.1516, 0.9423], ["O", 0.8328, 0.3522, 0.8899], ["O", 0.9772, 0.6825, 0.7315], ["Ta", 0.3259, 0.0714, 0.5334], ["Ta", 0.133, 0.6511, 0.912], ["O", 0.9979, 0.9377, 0.7893], ["Ta", 0.1053, 0.0513, 0.9428], ["O", 0.3203, 0.3319, 0.6165], ["Ta", 0.9474, 0.4021, 0.9237], ["Ta", 0.5669, 0.6139, 0.6816], ["Ta", 0.941, 0.7831, 0.772], ["O", 0.8685, 0.9174, 0.4561], ["O", 0.0107, 0.5406, 0.9069], ["Ta", 0.5849, 0.4004, 0.7637], ["O", 0.0384, 0.9193, 0.9609], ["Ta", 0.0931, 0.6388, 0.6113], ["O", 0.5732, 0.5277, 0.47], ["O", 0.9565, 0.811, 0.5409], ["O", 0.6398, 0.3679, 0.8537], ["O", 0.8856, 0.3338, 0.4604], ["O", 0.5847, 0.6229, 0.5524], ["O", 0.335, 0.3646, 0.886], ["Ta", 0.8969, 0.4688, 0.543], ["O", 0.5497, 0.377, 0.936], ["O", 0.1921, 0.1852, 0.6631]]}, "structure_after_r2scan": {"lattice_angstrom": [[11.771, 0.0, 0.0], [0.0, 11.771, 0.0], [0.0, 0.0, 33.697]], "sites_fractional": [["Al", 0.9937, 0.9986, 0.4399], ["In", 0.2834, 0.2744, 0.4435], ["Al", 0.9496, 0.4565, 0.4471], ["In", 0.3072, 0.7815, 0.4437], ["Al", 0.4706, 0.0062, 0.4303], ["In", 0.744, 0.2369, 0.4254], ["Al", 0.4889, 0.4826, 0.4373], ["In", 0.7705, 0.7773, 0.4235], ["As", 0.1075, 0.3707, 0.4034], ["As", 0.3732, 0.1418, 0.3887], ["As", 0.1195, 0.8679, 0.3985], ["As", 0.3868, 0.626, 0.3954], ["As", 0.6092, 0.3736, 0.3908], ["As", 0.8882, 0.1153, 0.3871], ["As", 0.6012, 0.8762, 0.3907], ["As", 0.8946, 0.6153, 0.3965], ["Al", 0.0028, 0.2518, 0.3505], ["In", 0.2416, 0.9956, 0.3513], ["Al", 0.0081, 0.7524, 0.3513], ["In", 0.2418, 0.4981, 0.3543], ["Al", 0.4983, 0.2503, 0.3471], ["In", 0.7444, 0.9959, 0.3473], ["Al", 0.4957, 0.7447, 0.3484], ["In", 0.7515, 0.5022, 0.3497], ["As", 0.1142, 0.125, 0.3057], ["As", 0.3858, 0.375, 0.3057], ["As", 0.1142, 0.625, 0.3057], ["As", 0.3858, 0.875, 0.3057], ["As", 0.6142, 0.125, 0.3057], ["As", 0.8858, 0.375, 0.3057], ["As", 0.6142, 0.625, 0.3057], ["As", 0.8858, 0.875, 0.3057], ["Al", 0.0, 0.0, 0.262], ["In", 0.25, 0.25, 0.262], ["Al", 0.0, 0.5, 0.262], ["In", 0.25, 0.75, 0.262], ["Al", 0.5, 0.0, 0.262], ["In", 0.75, 0.25, 0.262], ["Al", 0.5, 0.5, 0.262], ["In", 0.75, 0.75, 0.262], ["As", 0.1142, 0.375, 0.2183], ["As", 0.3858, 0.125, 0.2183], ["As", 0.1142, 0.875, 0.2183], ["As", 0.3858, 0.625, 0.2183], ["As", 0.6142, 0.375, 0.2183], ["As", 0.8858, 0.125, 0.2183], ["As", 0.6142, 0.875, 0.2183], ["As", 0.8858, 0.625, 0.2183], ["Al", 0.0, 0.25, 0.1747], ["In", 0.25, 0.0, 0.1747], ["Al", 0.0, 0.75, 0.1747], ["In", 0.25, 0.5, 0.1747], ["Al", 0.5, 0.25, 0.1747], ["In", 0.75, 0.0, 0.1747], ["Al", 0.5, 0.75, 0.1747], ["In", 0.75, 0.5, 0.1747], ["As", 0.1142, 0.125, 0.131], ["As", 0.3858, 0.375, 0.131], ["As", 0.1142, 0.625, 0.131], ["As", 0.3858, 0.875, 0.131], ["As", 0.6142, 0.125, 0.131], ["As", 0.8858, 0.375, 0.131], ["As", 0.6142, 0.625, 0.131], ["As", 0.8858, 0.875, 0.131], ["Al", 0.9993, 0.0004, 0.0874], ["In", 0.256, 0.2486, 0.0862], ["Al", 0.0026, 0.5006, 0.0871], ["In", 0.2492, 0.7492, 0.0867], ["Al", 0.4984, 0.0006, 0.0878], ["In", 0.7475, 0.2489, 0.0853], ["Al", 0.5033, 0.4945, 0.0866], ["In", 0.7593, 0.7393, 0.0869], ["As", 0.1144, 0.3755, 0.0431], ["As", 0.4125, 0.1413, 0.0438], ["As", 0.1041, 0.8702, 0.0428], ["As", 0.3894, 0.6196, 0.0446], ["As", 0.6085, 0.3762, 0.0344], ["As", 0.9, 0.1363, 0.0398], ["As", 0.6009, 0.8529, 0.0462], ["As", 0.908, 0.6323, 0.0415], ["Al", 0.0308, 0.2548, 0.985], ["In", 0.2521, 0.019, 0.0194], ["Al", 0.0158, 0.8098, 0.9769], ["In", 0.2425, 0.5146, 0.9985], ["Al", 0.4937, 0.3321, 0.9713], ["In", 0.7447, 0.9944, 0.024], ["Al", 0.5077, 0.6973, 0.99], ["In", 0.8002, 0.4654, 0.0086], ["Ta", 0.3922, 0.6407, 0.9042], ["O", 0.4752, 0.7755, 0.8985], ["O", 0.4681, 0.5461, 0.8645], ["O", 0.6183, 0.0292, 0.6142], ["O", 0.6412, 0.1732, 0.5559], ["Ta", 0.1194, 0.8449, 0.5253], ["O", 0.2555, 0.616, 0.8666], ["O", 0.9526, 0.9985, 0.8593], ["Ta", 0.3121, 0.5269, 0.6358], ["O", 0.0866, 0.789, 0.8053], ["Ta", 0.7286, 0.7991, 0.8427], ["O", 0.5962, 0.2693, 0.7443], ["Ta", 0.5122, 0.3786, 0.8737], ["O", 0.444, 0.0704, 0.7324], ["O", 0.9758, 0.1325, 0.7205], ["O", 0.0919, 0.3538, 0.88], ["O", 0.0215, 0.1879, 0.8084], ["O", 0.2485, 0.1951, 0.9113], ["O", 0.1898, 0.5175, 0.5979], ["O", 0.219, 0.139, 0.5906], ["Ta", 0.8572, 0.9028, 0.5074], ["O", 0.8089, 0.8808, 0.6537], ["Ta", 0.0953, 0.327, 0.8234], ["Ta", 0.5438, 0.1035, 0.914], ["O", 0.581, 0.3548, 0.5952], ["O", 0.2428, 0.4634, 0.6857], ["O", 0.1059, 0.3681, 0.952], ["O", 0.2232, 0.9633, 0.5376], ["O", 0.6968, 0.943, 0.5224], ["O", 0.1009, 0.6995, 0.9597], ["O", 0.3437, 0.3546, 0.9648], ["O", 0.5373, 0.1945, 0.9579], ["O", 0.1543, 0.2808, 0.7571], ["O", 0.8791, 0.8826, 0.7281], ["O", 0.4182, 0.1878, 0.5806], ["Ta", 0.6591, 0.9354, 0.6559], ["O", 0.2321, 0.9841, 0.8203], ["O", 0.0315, 0.928, 0.4869], ["Ta", 0.3501, 0.0089, 0.7704], ["O", 0.4822, 0.7626, 0.4829], ["O", 0.3555, 0.943, 0.4507], ["O", 0.3966, 0.859, 0.7741], ["O", 0.2791, 0.7662, 0.9199], ["O", 0.1643, 0.022, 0.8831], ["O", 0.7493, 0.4842, 0.5569], ["O", 0.4242, 0.8196, 0.982], ["Ta", 0.3917, 0.8881, 0.9347], ["O", 0.5429, 0.9658, 0.9416], ["O", 0.2745, 0.1909, 0.5025], ["O", 0.5794, 0.7992, 0.6589], ["O", 0.6264, 0.2304, 0.6582], ["Ta", 0.7737, 0.6757, 0.938], ["O", 0.9442, 0.5234, 0.4946], ["O", 0.5703, 0.0813, 0.4585], ["O", 0.4613, 0.0391, 0.5286], ["O", 0.9106, 0.3542, 0.9739], ["O", 0.2428, 0.5376, 0.9336], ["Ta", 0.8042, 0.3413, 0.8319], ["O", 0.3395, 0.4402, 0.7619], ["O", 0.1959, 0.7512, 0.4932], ["O", 0.1444, 0.1459, 0.989], ["O", 0.8446, 0.7543, 0.8067], ["Ta", 0.2985, 0.1069, 0.8581], ["O", 0.405, 0.0951, 0.8135], ["O", 0.7441, 0.1726, 0.4866], ["O", 0.4491, 0.6026, 0.9537], ["O", 0.2218, 0.6659, 0.6464], ["O", 0.757, 0.676, 0.6937], ["Ta", 0.6038, 0.6838, 0.4972], ["Ta", 0.5645, 0.1938, 0.6054], ["Ta", 0.8998, 0.1982, 0.501], ["O", 0.4382, 0.1412, 0.6515], ["O", 0.2726, 0.9852, 0.9551], ["Ta", 0.7985, 0.0402, 0.855], ["O", 0.6442, 0.5713, 0.6344], ["O", 0.2126, 0.0427, 0.7439], ["O", 0.5971, 0.5032, 0.7177], ["Ta", 0.8814, 0.7631, 0.687], ["O", 0.7563, 0.9004, 0.8849], ["O", 0.5606, 0.5762, 0.7891], ["Ta", 0.0883, 0.9211, 0.8397], ["O", 0.8318, 0.5296, 0.9433], ["O", 0.4749, 0.3867, 0.8129], ["O", 0.9828, 0.7039, 0.6477], ["O", 0.9478, 0.3987, 0.8159], ["O", 0.4658, 0.2191, 0.8782], ["O", 0.6894, 0.1101, 0.8917], ["O", 0.5819, 0.7878, 0.8226], ["O", 0.8776, 0.7773, 0.9576], ["O", 0.0038, 0.1359, 0.4667], ["O", 0.75, 0.7577, 0.488], ["Ta", 0.2437, 0.3557, 0.9197], ["Ta", 0.0721, 0.1215, 0.7586], ["O", 0.4112, 0.2891, 0.7076], ["O", 0.4362, 0.5385, 0.5973], ["Ta", 0.5401, 0.1786, 0.7027], ["Ta", 0.5929, 0.5135, 0.5876], ["Ta", 0.3356, 0.4974, 0.8171], ["O", 0.1339, 0.7628, 0.576], ["O", 0.182, 0.4608, 0.8124], ["Ta", 0.2997, 0.2105, 0.6326], ["O", 0.7446, 0.9549, 0.814], ["O", 0.4354, 0.6006, 0.6698], ["Ta", 0.4875, 0.7203, 0.7829], ["Ta", 0.6128, 0.0722, 0.5123], ["O", 0.8875, 0.0541, 0.5284], ["O", 0.2293, 0.2294, 0.8333], ["O", 0.6505, 0.6846, 0.9712], ["O", 0.4066, 0.0175, 0.891], ["O", 0.7304, 0.4105, 0.7859], ["O", 0.543, 0.7267, 0.7319], ["O", 0.9373, 0.3124, 0.5407], ["O", 0.3494, 0.6462, 0.7969], ["O", 0.9792, 0.5522, 0.5822], ["O", 0.7409, 0.6817, 0.8824], ["Ta", 0.2693, 0.3458, 0.7208], ["O", 0.7965, 0.1863, 0.8263], ["O", 0.6323, 0.0325, 0.6978], ["O", 0.3934, 0.3969, 0.4599], ["O", 0.0797, 0.7998, 0.8793], ["O", 0.0024, 0.1777, 0.9361], ["O", 0.8635, 0.3509, 0.8862], ["O", 0.9826, 0.7007, 0.7314], ["Ta", 0.3126, 0.0993, 0.5427], ["Ta", 0.1382, 0.6686, 0.906], ["O", 0.0164, 0.9707, 0.7852], ["Ta", 0.1174, 0.0693, 0.9381], ["O", 0.3305, 0.3607, 0.6249], ["Ta", 0.9625, 0.4154, 0.9221], ["Ta", 0.5806, 0.6408, 0.6839], ["Ta", 0.9579, 0.8088, 0.7704], ["O", 0.8566, 0.9248, 0.4503], ["O", 0.0164, 0.5579, 0.9021], ["Ta", 0.5841, 0.4254, 0.7663], ["O", 0.0384, 0.9421, 0.9535], ["Ta", 0.098, 0.6495, 0.6109], ["O", 0.5924, 0.5546, 0.4663], ["O", 0.9472, 0.8093, 0.5383], ["O", 0.6642, 0.3787, 0.8587], ["O", 0.8741, 0.3318, 0.4607], ["O", 0.5861, 0.6385, 0.5499], ["O", 0.3291, 0.3972, 0.8736], ["Ta", 0.9011, 0.4706, 0.5445], ["O", 0.5393, 0.4011, 0.9272], ["O", 0.2143, 0.2296, 0.6786]]}, "definitions": "The barrier for holes is the channel's valence edge less the insulator's, and that for electrons is the insulator's conduction edge less the channel's. By our own rule, the glass's valence edge passes over one filled level for every 20 anions, which in oxides usually puts it 0.2 to 0.7 eV under the highest, and with nitrogen can put it further. Its conduction edge passes over up to as many empty levels that are spread over fewer than ten atoms.", "run_times": ["r²SCAN and HSE06 on the channel's crystal in our DFT code (8 atoms): 322 s on 16 vCPUs (Intel Xeon).", "melt, quench and vibrations of the glass with PET-MAD, 6 runs (98 atoms): 900 to 1,981 s each on 4 vCPUs (AMD EPYC, Intel Xeon).", "r²SCAN relaxation of the glass in our DFT code, 6 runs (98 atoms): 135 to 507 s each on 16 vCPUs (AMD EPYC, Intel Xeon).", "levels of the glass in our DFT code, once with HSE06 and twice with dielectric-dependent PBE0, 6 runs (98 atoms): 205 to 414 s each on 16 vCPUs (AMD EPYC).", "melt and quench of the insulator on the channel with PET-MAD, 10 runs (233 atoms): 601 to 1,482 s each on 16 vCPUs (AMD EPYC, Intel Xeon).", "r²SCAN relaxation of the stack in our DFT code, 10 runs (233 atoms): 204 to 470 s each on 16 vCPUs (AMD EPYC, Intel Xeon)."]}